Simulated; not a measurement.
{"material": "Si₀.₅₃₁₂₅Ge₀.₄₆₈₇₅/Si₀.₄₀₆₂₅Ge₀.₅₉₃₇₅ on Si₀.₅Ge₀.₅(110)", "family": "junctions of silicon, germanium and tin", "design": {"substrate": "Si0.5Ge0.5", "face": "110", "first": "Si0.53125Ge0.46875", "second": "Si0.40625Ge0.59375"}, "junction": "Si₀.₅₃₁₂₅Ge₀.₄₆₈₇₅/Si₀.₄₀₆₂₅Ge₀.₅₉₃₇₅ on Si₀.₅Ge₀.₅(110)", "substrate": "Si0.5Ge0.5", "face": "110", "method": "VASP. Each layer is strained to the substrate's lattice and relaxed in r²SCAN+rVV10. Its band edges are HSE06's, plus the shift that spin–orbit coupling gives the valence edge in r²SCAN. A superlattice of the two, relaxed in r²SCAN, lines them up. An alloy's conduction edge is the centre of its lowest unfolded valley. Its valence edge comes from the centre of its cell's three top levels, split again by the standard three-band formula, with its parents' calculated splitting under this strain and the cell's own strength of spin–orbit coupling.", "check_against_measurements": {"summary": "Against 19 measured junctions on (001), the barrier for holes missed by 0.10 eV on average, which passed narrowly. Most were measured by only one laboratory each, 17 have pure silicon as one side, and only three differ in tin, by up to 10%. The four barriers for electrons all join silicon to alloys with at most 35% germanium, so those in germanium-rich or tin alloys are unchecked, as are junctions of germanium with its tin alloys, the (110) face and the gaps.", "properties": {"barrier for holes": {"bar": "met", "least_change_taken_as_resolved": "0.2 eV"}, "barrier for electrons": {"bar": "missed, with only four measured junctions against the six needed, though those were 0.05 eV off on average", "least_change_taken_as_resolved": "0.2 eV"}}}, "limits": "The atoms are at rest and the interfaces abrupt. Each layer is taken as coherent and uniform, whether or not it could be grown so. This method's gaps are mostly too small, by up to about 0.3 eV in cubic III–V compounds, 0.5 in cubic II–VI ones and 0.9 in ZnO, so it can close a narrow gap that is really open. Against the centre of the top levels in cells of 256 atoms, in r²SCAN without spin–orbit coupling, an alloy's valence edge was mostly within 0.04 eV, but up to 0.12 too low in alloys of very unlike anions, whose highest, partly localised level lay up to 0.18 above it. The small cell also mixes the valleys, so the conduction edge can lie 0.3 eV above the cell's lowest level, and is then uncertain by about 0.1.", "definition": "A barrier is the step in energy that a carrier meets in passing from the first layer into the second, as the mean of the superlattice's two interfaces. For electrons it is the second layer's conduction edge less the first's, and for holes the first layer's valence edge less the second's.", "barriers_eV": {"HSE06": {"electrons": 0.051, "holes": -0.111}, "HSE06 with spin–orbit coupling": {"electrons": 0.051, "holes": -0.124}}, "alignment_as_calculated": "of type II, with electrons in the first layer and holes in the second, whose edges lie 0.87 eV apart, though its smaller barrier is near enough to zero for the method's error to change the type", "first_layer": {"material": "Si0.53125Ge0.46875", "cell": "one special quasirandom structure of 32 atoms", "unstrained_a_by_Vegards_law_A": 5.534, "mean_strain_in_plane_percent": 0.13, "strain_along_growth_axis_percent": -0.28, "mean_tensile_stress_in_plane_GPa": 0.5, "mean_bond_lengths_A": {"Ge–Ge": 2.438, "Si–Ge": 2.398, "Si–Si": 2.36}, "band_gap_eV": {"HSE06": 1.049, "HSE06 with spin–orbit coupling": 0.998}, "HSE06_valleys_above_conduction_edge_eV": {"Δ": [0.01, 0.01, 0.0], "X": [0.14, 0.15, 0.12], "L": [0.42, 0.45, 0.5, 0.48], "Γ": [1.53]}, "splitting_of_top_two_valence_bands_from_its_parents_under_this_strain_eV": 0.011, "small_cells_own_highest_level_above_the_valence_edge_eV": 0.01, "structure_before_relaxing": {"cell_A": [[7.836, 0.0, 0.0], [0.0, 11.082, 0.0], [0.0, 0.0, 7.82]], "symbols": ["Ge", "Si", "Si", "Ge", "Si", "Ge", "Si", "Si", "Ge", "Si", "Ge", "Si", "Si", "Ge", "Ge", "Ge", "Ge", "Si", "Si", "Si", "Si", "Ge", "Si", "Ge", "Si", "Si", "Ge", "Ge", "Si", "Ge", "Ge", "Si"], "positions_A": [[0.0, 0.0, 0.978], [0.0, 1.385, 2.933], [1.959, 2.77, 2.933], [1.959, 4.156, 0.978], [0.0, 0.0, 4.888], [0.0, 1.385, 6.843], [1.959, 2.77, 6.843], [1.959, 4.156, 4.888], [0.0, 5.541, 0.978], [0.0, 6.926, 2.933], [1.959, 8.312, 2.933], [1.959, 9.697, 0.978], [0.0, 5.541, 4.888], [0.0, 6.926, 6.843], [1.959, 8.312, 6.843], [1.959, 9.697, 4.888], [3.918, 0.0, 0.978], [3.918, 1.385, 2.933], [5.877, 2.77, 2.933], [5.877, 4.156, 0.978], [3.918, 0.0, 4.888], [3.918, 1.385, 6.843], [5.877, 2.77, 6.843], [5.877, 4.156, 4.888], [3.918, 5.541, 0.978], [3.918, 6.926, 2.933], [5.877, 8.312, 2.933], [5.877, 9.697, 0.978], [3.918, 5.541, 4.888], [3.918, 6.926, 6.843], [5.877, 8.312, 6.843], [5.877, 9.697, 4.888]]}, "structure_after_relaxing": {"cell_A": [[7.836, 0.0, 0.0], [0.0, 11.082, 0.0], [0.0, 0.0, 7.804]], "symbols": ["Ge", "Si", "Si", "Ge", "Si", "Ge", "Si", "Si", "Ge", "Si", "Ge", "Si", "Si", "Ge", "Ge", "Ge", "Ge", "Si", "Si", "Si", "Si", "Ge", "Si", "Ge", "Si", "Si", "Ge", "Ge", "Si", "Ge", "Ge", "Si"], "positions_A": [[0.03, 0.02, 1.006], [-0.001, 1.418, 2.952], [1.962, 2.748, 2.967], [1.985, 4.124, 0.99], [-0.028, 0.022, 4.848], [-0.001, 1.42, 6.802], [1.962, 2.8, 6.791], [1.96, 4.157, 4.863], [-0.03, 5.517, 1.005], [0.001, 6.901, 2.955], [1.963, 8.275, 2.908], [1.959, 9.697, 0.992], [0.029, 5.518, 4.848], [0.001, 6.903, 6.798], [1.964, 8.334, 6.846], [1.963, 9.747, 4.86], [3.888, 0.02, 1.006], [3.918, 1.413, 2.956], [5.873, 2.749, 2.912], [5.851, 4.124, 0.991], [3.946, 0.021, 4.847], [3.918, 1.414, 6.798], [5.872, 2.8, 6.846], [5.877, 4.159, 4.864], [3.946, 5.516, 1.005], [3.919, 6.88, 2.931], [5.874, 8.275, 2.968], [5.877, 9.696, 0.991], [3.89, 5.518, 4.849], [3.918, 6.881, 6.825], [5.873, 8.334, 6.786], [5.873, 9.746, 4.859]]}}, "second_layer": {"material": "Si0.40625Ge0.59375", "cell": "one special quasirandom structure of 32 atoms", "unstrained_a_by_Vegards_law_A": 5.561, "mean_strain_in_plane_percent": -0.36, "strain_along_growth_axis_percent": -0.04, "mean_tensile_stress_in_plane_GPa": -0.5, "mean_bond_lengths_A": {"Ge–Ge": 2.435, "Si–Ge": 2.392, "Si–Si": 2.36}, "band_gap_eV": {"HSE06": 0.989, "HSE06 with spin–orbit coupling": 0.925}, "HSE06_valleys_above_conduction_edge_eV": {"Δ": [0.05, 0.05, 0.0], "X": [0.18, 0.14, 0.1], "L": [0.36, 0.37, 0.35, 0.34], "Γ": [1.25]}, "splitting_of_top_two_valence_bands_from_its_parents_under_this_strain_eV": 0.031, "small_cells_own_highest_level_above_the_valence_edge_eV": -0.001, "structure_before_relaxing": {"cell_A": [[7.836, 0.0, 0.0], [0.0, 11.082, 0.0], [0.0, 0.0, 7.881]], "symbols": ["Si", "Si", "Ge", "Ge", "Si", "Ge", "Si", "Ge", "Ge", "Si", "Si", "Ge", "Ge", "Si", "Ge", "Si", "Ge", "Ge", "Ge", "Ge", "Si", "Ge", "Ge", "Si", "Ge", "Si", "Ge", "Ge", "Ge", "Ge", "Si", "Si"], "positions_A": [[0.0, 0.0, 0.985], [0.0, 1.385, 2.956], [1.959, 2.77, 2.956], [1.959, 4.156, 0.985], [0.0, 0.0, 4.926], [0.0, 1.385, 6.896], [1.959, 2.77, 6.896], [1.959, 4.156, 4.926], [0.0, 5.541, 0.985], [0.0, 6.926, 2.956], [1.959, 8.312, 2.956], [1.959, 9.697, 0.985], [0.0, 5.541, 4.926], [0.0, 6.926, 6.896], [1.959, 8.312, 6.896], [1.959, 9.697, 4.926], [3.918, 0.0, 0.985], [3.918, 1.385, 2.956], [5.877, 2.77, 2.956], [5.877, 4.156, 0.985], [3.918, 0.0, 4.926], [3.918, 1.385, 6.896], [5.877, 2.77, 6.896], [5.877, 4.156, 4.926], [3.918, 5.541, 0.985], [3.918, 6.926, 2.956], [5.877, 8.312, 2.956], [5.877, 9.697, 0.985], [3.918, 5.541, 4.926], [3.918, 6.926, 6.896], [5.877, 8.312, 6.896], [5.877, 9.697, 4.926]]}, "structure_after_relaxing": {"cell_A": [[7.836, 0.0, 0.0], [0.0, 11.082, 0.0], [0.0, 0.0, 7.862]], "symbols": ["Si", "Si", "Ge", "Ge", "Si", "Ge", "Si", "Ge", "Ge", "Si", "Si", "Ge", "Ge", "Si", "Ge", "Si", "Ge", "Ge", "Ge", "Ge", "Si", "Ge", "Ge", "Si", "Ge", "Si", "Ge", "Ge", "Ge", "Ge", "Si", "Si"], "positions_A": [[-0.0, 0.014, 1.008], [-0.008, 1.328, 2.959], [1.925, 2.731, 2.955], [1.95, 4.139, 0.96], [0.004, -0.032, 4.889], [0.026, 1.351, 6.868], [1.953, 2.759, 6.871], [1.945, 4.143, 4.936], [0.004, 5.606, 0.979], [0.024, 6.953, 2.964], [1.955, 8.303, 2.984], [1.926, 9.683, 1.018], [-0.023, 5.571, 4.916], [-0.027, 6.959, 6.863], [1.926, 8.331, 6.845], [1.952, 9.705, 4.882], [3.919, -0.01, 0.979], [3.927, 1.351, 2.986], [5.913, 2.755, 2.982], [5.885, 4.163, 0.994], [3.915, -0.058, 4.917], [3.892, 1.373, 6.84], [5.882, 2.783, 6.845], [5.889, 4.167, 4.902], [3.912, 5.576, 1.01], [3.893, 6.957, 2.96], [5.88, 8.307, 2.979], [5.912, 9.689, 0.961], [3.939, 5.54, 4.886], [3.948, 6.964, 6.867], [5.91, 8.336, 6.848], [5.886, 9.71, 4.933]]}}, "superlattice_before_relaxing": {"cell_A": [[7.836, 0.0, 0.0], [0.0, 11.082, 0.0], [0.0, 0.0, 31.331]], "symbols": ["Ge", "Si", "Si", "Ge", "Si", "Ge", "Si", "Si", "Ge", "Si", "Ge", "Si", "Si", "Ge", "Ge", "Ge", "Ge", "Si", "Si", "Si", "Si", "Ge", "Si", "Ge", "Si", "Si", "Ge", "Ge", "Si", "Ge", "Ge", "Si", "Ge", "Si", "Si", "Ge", "Si", "Ge", "Si", "Si", "Ge", "Si", "Ge", "Si", "Si", "Ge", "Ge", "Ge", "Ge", "Si", "Si", "Si", "Si", "Ge", "Si", "Ge", "Si", "Si", "Ge", "Ge", "Si", "Ge", "Ge", "Si", "Si", "Si", "Ge", "Ge", "Si", "Ge", "Si", "Ge", "Ge", "Si", "Si", "Ge", "Ge", "Si", "Ge", "Si", "Ge", "Ge", "Ge", "Ge", "Si", "Ge", "Ge", "Si", "Ge", "Si", "Ge", "Ge", "Ge", "Ge", "Si", "Si", "Si", "Si", "Ge", "Ge", "Si", "Ge", "Si", "Ge", "Ge", "Si", "Si", "Ge", "Ge", "Si", "Ge", "Si", "Ge", "Ge", "Ge", "Ge", "Si", "Ge", "Ge", "Si", "Ge", "Si", "Ge", "Ge", "Ge", "Ge", "Si", "Si"], "positions_A": [[0.03, 0.02, 1.006], [7.835, 1.418, 2.952], [1.962, 2.748, 2.967], [1.985, 4.124, 0.99], [7.808, 0.022, 4.848], [7.835, 1.42, 6.802], [1.962, 2.8, 6.791], [1.96, 4.157, 4.863], [7.806, 5.517, 1.005], [0.001, 6.901, 2.955], [1.963, 8.275, 2.908], [1.959, 9.697, 0.992], [0.029, 5.518, 4.848], [0.001, 6.903, 6.798], [1.964, 8.334, 6.846], [1.963, 9.747, 4.86], [3.888, 0.02, 1.006], [3.918, 1.413, 2.956], [5.873, 2.749, 2.912], [5.851, 4.124, 0.991], [3.946, 0.021, 4.847], [3.918, 1.414, 6.798], [5.872, 2.8, 6.846], [5.877, 4.159, 4.864], [3.946, 5.516, 1.005], [3.919, 6.88, 2.931], [5.874, 8.275, 2.968], [5.877, 9.696, 0.991], [3.89, 5.518, 4.849], [3.918, 6.881, 6.825], [5.873, 8.334, 6.786], [5.873, 9.746, 4.859], [0.03, 0.02, 8.81], [7.835, 1.418, 10.756], [1.962, 2.748, 10.771], [1.985, 4.124, 8.794], [7.808, 0.022, 12.652], [7.835, 1.42, 14.606], [1.962, 2.8, 14.595], [1.96, 4.157, 12.667], [7.806, 5.517, 8.809], [0.001, 6.901, 10.759], [1.963, 8.275, 10.712], [1.959, 9.697, 8.796], [0.029, 5.518, 12.652], [0.001, 6.903, 14.602], [1.964, 8.334, 14.651], [1.963, 9.747, 12.664], [3.888, 0.02, 8.81], [3.918, 1.413, 10.76], [5.873, 2.749, 10.716], [5.851, 4.124, 8.795], [3.946, 0.021, 12.651], [3.918, 1.414, 14.602], [5.872, 2.8, 14.65], [5.877, 4.159, 12.668], [3.946, 5.516, 8.809], [3.919, 6.88, 10.735], [5.874, 8.275, 10.773], [5.877, 9.696, 8.795], [3.89, 5.518, 12.653], [3.918, 6.881, 14.629], [5.873, 8.334, 14.59], [5.873, 9.746, 12.663], [7.836, 0.014, 16.616], [7.829, 1.328, 18.568], [1.925, 2.731, 18.564], [1.95, 4.139, 16.568], [0.004, 11.05, 20.497], [0.026, 1.351, 22.477], [1.953, 2.759, 22.479], [1.945, 4.143, 20.544], [0.004, 5.606, 16.588], [0.024, 6.953, 18.572], [1.955, 8.303, 18.592], [1.926, 9.683, 16.626], [7.813, 5.571, 20.524], [7.809, 6.959, 22.471], [1.926, 8.331, 22.453], [1.952, 9.705, 20.49], [3.919, 11.072, 16.587], [3.927, 1.351, 18.595], [5.913, 2.755, 18.591], [5.885, 4.163, 16.603], [3.915, 11.024, 20.525], [3.892, 1.373, 22.448], [5.882, 2.783, 22.454], [5.889, 4.167, 20.51], [3.912, 5.576, 16.618], [3.893, 6.957, 18.569], [5.88, 8.307, 18.587], [5.912, 9.689, 16.569], [3.939, 5.54, 20.494], [3.948, 6.964, 22.475], [5.91, 8.336, 22.456], [5.886, 9.71, 20.541], [7.836, 0.014, 24.477], [7.829, 1.328, 26.429], [1.925, 2.731, 26.425], [1.95, 4.139, 24.429], [0.004, 11.05, 28.359], [0.026, 1.351, 30.338], [1.953, 2.759, 30.34], [1.945, 4.143, 28.405], [0.004, 5.606, 24.449], [0.024, 6.953, 26.434], [1.955, 8.303, 26.453], [1.926, 9.683, 24.487], [7.813, 5.571, 28.386], [7.809, 6.959, 30.332], [1.926, 8.331, 30.314], [1.952, 9.705, 28.352], [3.919, 11.072, 24.448], [3.927, 1.351, 26.456], [5.913, 2.755, 26.452], [5.885, 4.163, 24.464], [3.915, 11.024, 28.387], [3.892, 1.373, 30.309], [5.882, 2.783, 30.315], [5.889, 4.167, 28.372], [3.912, 5.576, 24.479], [3.893, 6.957, 26.43], [5.88, 8.307, 26.448], [5.912, 9.689, 24.43], [3.939, 5.54, 28.355], [3.948, 6.964, 30.336], [5.91, 8.336, 30.318], [5.886, 9.71, 28.403]]}, "superlattice_after_relaxing": {"cell_A": [[7.836, 0.0, 0.0], [0.0, 11.082, 0.0], [0.0, 0.0, 31.331]], "symbols": ["Ge", "Si", "Si", "Ge", "Si", "Ge", "Si", "Si", "Ge", "Si", "Ge", "Si", "Si", "Ge", "Ge", "Ge", "Ge", "Si", "Si", "Si", "Si", "Ge", "Si", "Ge", "Si", "Si", "Ge", "Ge", "Si", "Ge", "Ge", "Si", "Ge", "Si", "Si", "Ge", "Si", "Ge", "Si", "Si", "Ge", "Si", "Ge", "Si", "Si", "Ge", "Ge", "Ge", "Ge", "Si", "Si", "Si", "Si", "Ge", "Si", "Ge", "Si", "Si", "Ge", "Ge", "Si", "Ge", "Ge", "Si", "Si", "Si", "Ge", "Ge", "Si", "Ge", "Si", "Ge", "Ge", "Si", "Si", "Ge", "Ge", "Si", "Ge", "Si", "Ge", "Ge", "Ge", "Ge", "Si", "Ge", "Ge", "Si", "Ge", "Si", "Ge", "Ge", "Ge", "Ge", "Si", "Si", "Si", "Si", "Ge", "Ge", "Si", "Ge", "Si", "Ge", "Ge", "Si", "Si", "Ge", "Ge", "Si", "Ge", "Si", "Ge", "Ge", "Ge", "Ge", "Si", "Ge", "Ge", "Si", "Ge", "Si", "Ge", "Ge", "Ge", "Ge", "Si", "Si"], "positions_A": [[0.027, 0.009, 1.003], [7.834, 1.423, 2.94], [1.961, 2.755, 2.959], [1.982, 4.134, 0.985], [7.807, 0.029, 4.837], [7.835, 1.421, 6.797], [1.962, 2.8, 6.784], [1.96, 4.154, 4.859], [7.805, 5.546, 0.974], [0.003, 6.899, 2.947], [1.963, 8.274, 2.897], [1.956, 9.689, 0.976], [0.029, 5.515, 4.838], [0.001, 6.905, 6.784], [1.963, 8.339, 6.832], [1.963, 9.755, 4.844], [3.891, 0.001, 1.006], [3.919, 1.417, 2.941], [5.874, 2.755, 2.904], [5.855, 4.145, 1.0], [3.947, 0.029, 4.835], [3.919, 1.416, 6.789], [5.873, 2.802, 6.838], [5.876, 4.158, 4.858], [3.946, 5.525, 1.008], [3.916, 6.879, 2.935], [5.874, 8.271, 2.957], [5.881, 9.676, 0.963], [3.889, 5.516, 4.847], [3.918, 6.885, 6.815], [5.873, 8.338, 6.771], [5.873, 9.751, 4.842], [0.031, 0.023, 8.809], [7.835, 1.426, 10.753], [1.963, 2.752, 10.758], [1.985, 4.128, 8.784], [7.807, 0.031, 12.65], [7.837, 1.394, 14.635], [1.953, 2.797, 14.584], [1.958, 4.153, 12.655], [7.805, 5.521, 8.798], [0.001, 6.901, 10.75], [1.964, 8.275, 10.705], [1.959, 9.697, 8.787], [0.027, 5.511, 12.637], [0.002, 6.907, 14.576], [1.952, 8.339, 14.619], [1.961, 9.764, 12.648], [3.887, 0.021, 8.801], [3.918, 1.417, 10.746], [5.872, 2.752, 10.697], [5.851, 4.129, 8.782], [3.947, 0.032, 12.64], [3.917, 1.422, 14.593], [5.883, 2.786, 14.622], [5.878, 4.153, 12.65], [3.946, 5.52, 8.796], [3.919, 6.877, 10.724], [5.873, 8.275, 10.768], [5.878, 9.697, 8.787], [3.891, 5.514, 12.638], [3.916, 6.916, 14.581], [5.884, 8.346, 14.58], [5.875, 9.756, 12.654], [7.839, 0.028, 16.622], [7.829, 1.325, 18.582], [1.926, 2.724, 18.572], [1.955, 4.128, 16.573], [0.004, 11.045, 20.507], [0.027, 1.35, 22.481], [1.954, 2.76, 22.483], [1.945, 4.146, 20.548], [0.004, 5.576, 16.619], [0.022, 6.953, 18.58], [1.955, 8.304, 18.602], [1.927, 9.692, 16.642], [7.812, 5.574, 20.534], [7.808, 6.955, 22.484], [1.925, 8.326, 22.466], [1.952, 9.699, 20.504], [3.915, 11.092, 16.588], [3.927, 1.347, 18.61], [5.913, 2.75, 18.598], [5.881, 4.14, 16.593], [3.915, 11.017, 20.537], [3.89, 1.372, 22.455], [5.882, 2.783, 22.461], [5.89, 4.167, 20.515], [3.914, 5.568, 16.616], [3.895, 6.957, 18.566], [5.88, 8.311, 18.6], [5.909, 9.71, 16.597], [3.941, 5.542, 20.496], [3.949, 6.959, 22.485], [5.911, 8.333, 22.47], [5.886, 9.706, 20.557], [7.836, 0.014, 24.48], [7.829, 1.32, 26.433], [1.923, 2.727, 26.439], [1.95, 4.133, 24.44], [0.004, 11.043, 28.36], [0.024, 1.377, 30.309], [1.963, 2.763, 30.35], [1.947, 4.148, 28.417], [0.004, 5.601, 24.461], [0.025, 6.95, 26.443], [1.954, 8.302, 26.463], [1.925, 9.682, 24.498], [7.813, 5.577, 28.4], [7.806, 6.952, 30.358], [1.935, 8.327, 30.346], [1.953, 9.691, 28.368], [3.919, 11.072, 24.458], [3.927, 1.347, 26.471], [5.915, 2.751, 26.472], [5.885, 4.157, 24.479], [3.915, 11.014, 28.398], [3.893, 1.366, 30.316], [5.871, 2.799, 30.345], [5.888, 4.17, 28.39], [3.913, 5.572, 24.493], [3.893, 6.958, 26.443], [5.882, 8.306, 26.454], [5.913, 9.689, 24.439], [3.939, 5.544, 28.369], [3.95, 6.927, 30.384], [5.9, 8.324, 30.327], [5.884, 9.7, 28.412]]}, "run_times": ["r²SCAN+rVV10 relaxation of a strained layer in VASP, 2 runs (32 atoms): 1,121 to 1,846 s each on 16 vCPUs (AMD EPYC).", "r²SCAN and HSE06 levels of a strained layer in VASP, 2 runs (32 atoms): 1,752 to 2,795 s each on 16 vCPUs (AMD EPYC).", "r²SCAN levels of a strained layer, without and with spin–orbit coupling, in VASP, 2 runs (32 atoms): 588 to 741 s each on 16 vCPUs (AMD EPYC).", "r²SCAN relaxation of the superlattice in VASP (128 atoms): 1,544 s on 60 vCPUs (AMD EPYC)."]}